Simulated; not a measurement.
{"formula": "ZrMnP", "space_group": "P2_1/m", "property": "electric field gradients and quadrupole couplings", "method": {"name": "r²SCAN", "program": "dft", "known_error": "In our tests on 74 crystals, none a known magnet or with a U, 83 quadrupole couplings lay typically 10% from the measured ones, but small ones can be far off, and in four salts with nearly degenerate d orbitals Fe's Mössbauer splittings were mostly 1.6 to 3 times too large."}, "notes": ["The gradients are for atoms at rest. Vzz is the tensor's principal value of largest size. A coupling is the size of eQVzz/h, for the isotope's tabulated quadrupole moment Q (Stone, IAEA, INDC(NDS)-0833, 2021). A site's number counts its element's sites in the structure's order.", "The gradients are those of the magnetic state, whose order, uneven filling of the orbitals or slight distortion can give a site a gradient or an asymmetry that the structure's symmetry forbids. Where it makes a site's atoms differ, the largest is given. An NQR line leaves out the hyperfine field of that order, which would split it.", "The remaining notes are on the crystal's structure and ground state.", "r²SCAN can give a metal moments that are too large, or that the real one lacks, and can choose the wrong order."], "caution": "Some of these results are doubtful; see the notes after them.", "structure": {"cell": {"a": 6.545, "b": 3.637, "c": 11.346, "beta": 89.88}, "sites": [["Zr", "2e", 0.033, 0.25, 0.2842], ["Zr", "2e", 0.5326, 0.25, 0.3816], ["Zr", "2e", 0.6497, 0.25, 0.0842], ["Mn", "2e", 0.0043, 0.25, 0.9152], ["Mn", "2e", 0.1367, 0.25, 0.5403], ["Mn", "2e", 0.6411, 0.25, 0.7988], ["P", "2e", 0.2355, 0.25, 0.0791], ["P", "2e", 0.263, 0.25, 0.7491], ["P", "2e", 0.7653, 0.25, 0.585]], "relaxed_in": "r²SCAN", "starting_structure": "a calculated one from the Alexandria database"}, "values": {"sites": {"Zr1": {"Vzz_1e21_V_per_m2": -3.04, "asymmetry": 0.72, "isotope": "91Zr", "quadrupole_coupling_size_MHz": 12.9, "highest_NQR_line_MHz": 3.58}, "Zr2": {"Vzz_1e21_V_per_m2": -1.02, "asymmetry": 0.3, "isotope": "91Zr", "quadrupole_coupling_size_MHz": 4.35, "highest_NQR_line_MHz": 1.28}, "Zr3": {"Vzz_1e21_V_per_m2": -4.19, "asymmetry": 0.39, "isotope": "91Zr", "quadrupole_coupling_size_MHz": 17.8, "highest_NQR_line_MHz": 5.2}, "Mn1": {"Vzz_1e21_V_per_m2": 1.9, "asymmetry": 0.94, "Vzz_axis": "at 51° to its shortest bond (to P)", "isotope": "55Mn", "quadrupole_coupling_size_MHz": 15.2, "highest_NQR_line_MHz": 4.06}, "Mn2": {"Vzz_1e21_V_per_m2": 1.4, "asymmetry": 0.59, "Vzz_axis": "at 50° to its shortest bond (to P)", "isotope": "55Mn", "quadrupole_coupling_size_MHz": 11.2, "highest_NQR_line_MHz": 3.16}, "Mn3": {"Vzz_1e21_V_per_m2": -1.3, "asymmetry": 0.24, "Vzz_axis": "at 76° to its shortest bond (to P)", "isotope": "55Mn", "quadrupole_coupling_size_MHz": 10.4, "highest_NQR_line_MHz": 3.07}, "P1": {"Vzz_1e21_V_per_m2": 1.44, "asymmetry": 0.46}, "P2": {"Vzz_1e21_V_per_m2": -2.53, "asymmetry": 0.14}, "P3": {"Vzz_1e21_V_per_m2": 2.11, "asymmetry": 0.74}}}, "ground_state": {"method": "r²SCAN", "program": "dft", "energy_above_hull_meV_per_atom": 13, "magnetic_order": "ferrimagnetic"}, "notes_on_the_results": {"notes": ["By Löwdin's projections, Mn1's d orbitals hold 5.93 electrons, and dxy + dx²−y² − (dxz + dyz)/2 − dz² is +0.05, with z along the axis of Vzz; Mn2's d orbitals hold 5.88 electrons, and dxy + dx²−y² − (dxz + dyz)/2 − dz² is +0.08, with z along the axis of Vzz; Mn3's d orbitals hold 5.81 electrons, and dxy + dx²−y² − (dxz + dyz)/2 − dz² is −0.04, with z along the axis of Vzz. These counts move charge from anions to cations, so they compare only between sites with like neighbours, and to about 0.03 electron. A positive imbalance makes Vzz more positive, but uneven p orbitals, which aren't counted, often outweigh it.", "At Zr1, Zr2, Zr3, P1, P2 and P3, a coarser mesh of k-points may change the gradient by up to a quarter, or by 0.04 × 10²¹ V/m² where it is small.", "Where the asymmetry is near 1, Vzz's sign and axis say little.", "The remaining notes are on the crystal's structure and ground state.", "The crystal lies 13 meV per atom above another structure of this formula, one from the Materials Project in space group Pnma."]}, "run_times": {"this_property": ["r²SCAN single point with electric field gradients, 2 runs (18 atoms, spin-polarised): 59 s (336 k-points) and 2.4 min (672 k-points) on 16 vCPUs (AMD EPYC).", "r²SCAN single point (18 atoms, 336 k-points, spin-polarised): 82 s on 16 vCPUs (AMD EPYC).", "Together these used 76 vCPU-minutes."]}}